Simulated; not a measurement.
{"conductor": "TiSi2 (C54)", "space_group": "Fddd", "grain_boundary": "asymmetric 22° boundary (-1 0 -5)/(1 0 2)", "series": ["Asymmetric high-angle grain boundaries in TiSi2 (C54)"], "method_of_the_energies": "Plane-wave PAW DFT in our DFT code, at 0 K, without vibrations or spin–orbit coupling. The periodic cell has 246 atoms, and two boundaries about 17 Å apart, which an inversion makes alike. r²SCAN relaxed its atoms (to 0.015 eV/Å, on a coarser mesh, and without the program's test for saddles) and its third vector. The energies are single points on a mesh of 18 k-points in the whole zone, in a single layer along the normal, with a Gaussian smearing of 0.15 eV extrapolated to none, and with the search for lower electronic states on. Those in PBEsol and RPBE are on r²SCAN's structures, scaled evenly to each method's own bulk volume. The plane waves fade out smoothly around 450 eV in r²SCAN, 450 eV in PBEsol and 450 eV in RPBE. The boundary's energy is the excess over the perfect crystal, strained as each grain is, on the same k-points in the plane, so that much of their error cancels.", "method_of_the_resistance": "Landauer transmission at zero bias between two semi-infinite perfect crystals, from plane-wave PAW DFT in our DFT code, in r²SCAN, PBEsol and LAK (the meta-GGA of Lebeda, Aschebrock and Kümmel), all on one structure. The junction's potential comes from a slab of 354 atoms, with about 15 Å or more of each crystal, k-points that span 38 Å or more, a Gaussian smearing of 0.1 eV and no search for lower electronic states. Each crystal's potential comes from a bulk run of its own. The plane waves fade out smoothly around 360 eV in r²SCAN, 330 eV in PBEsol and 570 eV in LAK. The conductance per area, G, is averaged over the electrons' energies at 300 K, with the atoms at rest, and is summed over 50 inequivalent k-points in r²SCAN, on a fixed mesh of 12×8. With G₁ and G₂ the perfect crystals' ballistic conductances, the specific resistance is 1/G − (1/G₁ + 1/G₂)/2, a formula that takes the arriving electrons' directions to be randomised. 1 fΩ m² is 10⁻¹⁵ Ω m². The junction is one boundary of the periodic cell, cut midway to the next on each side, and not relaxed again. The program's second, refined self-consistent run was left out.", "structure_found_by": "Learned potentials only proposed the structures. 4 independent searches, and one more from their best, made 12,127 trials on the learned PET-MAD-XS, many with annealing, that varied the grains' slide and the boundary's number of atoms, and exchanged unlike atoms, at the crystal's own composition. The learned PET-MAD ranked the best, and another learned potential annealed the lowest again. r²SCAN relaxed 16 candidates, and this is the lowest that ended soundly, as the relaxation's mesh ranked them. No larger repeat was tried, and the search kept the boundary to a layer about 10 Å thick.", "tests": "These tests began from our usual meshes, which have a single layer of k-points along the normal. We tested one randomly drawn high-angle boundary in each of nine conductors, in r²SCAN. Grains about 1.7 times as thick changed the energy by at most 3%. Outside MoSi2, they changed the resistance by 4% in Cu and by under 2% in the rest. In six, 18 Å of each crystal in place of 11, and a finer sum over k-points, each changed the resistance by under 1%. MoSi2's changed by 7% with a longer slab and by 2% with a finer sum. Searches twice as long, from other seeds, changed the energy by at most 1.9% for eight boundaries in elemental metals and eight in compounds, but two of their resistances by 5 and 9%. For one boundary each in CoAl, RhAl, IrAl, NiSi and NiSi2, 22 Å of each crystal in place of 15 changed the resistance by at most 0.4%, though a crystal's potential had strayed by up to 0.5 eV. On 15 ordered grain boundaries in 11 conductors, 25 Å of each crystal in the slab changed the resistance by at most 0.5%. As a second code, SIESTA with TBtrans repeated 21 of our smaller general boundaries and faults in PBEsol, on the same structures and by the same formula. Of those, 9 had guests, and all were drawn at random. Our DFT code's whole resistance differed from SIESTA's by a median 0.9%, and by at most 19%.", "lab_check": "We found no usable measurement of the resistance of a boundary or fault in such a compound. On elemental metals' clean boundaries this method missed its lab check, as in earlier studies, since real polycrystals resisted up to several times as much. These energies haven't been compared with measurements.", "geometry": {"chosen": "At random, from the boundaries with unlike planes on the two sides that fit a small periodic cell, are turned by over 15° and lie over 10° from a symmetric one. It stands for a general boundary, but isn't a draw from a real film's.", "lower grain": {"plane": "(-1 0 -5)", "along_x": "[0 -1 0]"}, "upper grain": {"plane": "(1 0 2)", "along_x": "[0 -1 0]"}, "disorientation_deg": 22, "that_smallest_equivalent_rotation's_axis_from_the_boundary's_normal_deg": 90, "largest_strain_of_either_grain_in_the_plane_percent": 0.48, "r²SCAN_lattice_constants_A": [4.779, 8.228, 8.521]}, "energy_J_m2": {"r²SCAN": 1.47, "PBEsol": 1.54, "RPBE": 1.36}, "resistance": {"r²SCAN": {"specific_resistance_fOhm_m2": 1.86, "conductance_per_fOhm_m2": 0.2803, "perfect_crystal's_ballistic_conductance_per_fOhm_m2": {"lower grain": 0.566, "upper grain": 0.606}, "percent_of_channels_reflected": {"lower grain": 50.5, "upper grain": 53.7}, "percent_that_must_reflect_for_want_of_a_channel_at_the_same_wavevector_of_this_cell": {"lower grain": 3.0, "upper grain": 9.0}, "change_in_the_resistance_on_every_other_k_point_percent": 1.6}, "PBEsol": {"specific_resistance_fOhm_m2": 1.88, "conductance_per_fOhm_m2": 0.279, "perfect_crystal's_ballistic_conductance_per_fOhm_m2": {"lower grain": 0.566, "upper grain": 0.606}, "percent_of_channels_reflected": {"lower grain": 50.7, "upper grain": 54.0}, "percent_that_must_reflect_for_want_of_a_channel_at_the_same_wavevector_of_this_cell": {"lower grain": 3.0, "upper grain": 9.0}, "change_in_the_resistance_on_every_other_k_point_percent": 1.2}, "LAK": {"specific_resistance_fOhm_m2": 1.85, "conductance_per_fOhm_m2": 0.2819, "perfect_crystal's_ballistic_conductance_per_fOhm_m2": {"lower grain": 0.571, "upper grain": 0.609}, "percent_of_channels_reflected": {"lower grain": 50.6, "upper grain": 53.7}, "percent_that_must_reflect_for_want_of_a_channel_at_the_same_wavevector_of_this_cell": {"lower grain": 3.0, "upper grain": 9.0}, "change_in_the_resistance_on_every_other_k_point_percent": 2.1}}, "its_range_across_methods_as_percent_of_their_mean": 1.4, "resistivity_that_one_such_boundary_across_a_line_every_10_nm_would_add_uOhm_cm": {"r²SCAN": 18.6, "PBEsol": 18.8, "LAK": 18.5}, "resistance_over_that_of_a_wall_that_scatters_every_electron_at_random": {"r²SCAN": 1.1, "PBEsol": 1.1, "LAK": 1.1}, "copper_by_the_same_methods": {"of": "the mean of six asymmetric high-angle grain boundaries", "specific_resistance_fOhm_m2": {"r²SCAN": 0.185, "PBEsol": 0.184, "LAK": 0.19}, "this_one's_over_that": {"r²SCAN": 10, "PBEsol": 10, "LAK": 9.7}}, "another_form_of_this_boundary": {"about": "In r²SCAN, the highest form on which one of the searches ended, as the relaxation's mesh ranked them.", "energy_J_m2": 1.53, "specific_resistance_fOhm_m2": 2.23}, "the_boundary": {"about": "In r²SCAN, against the perfect crystal with as many atoms. An atom is disturbed if its dozen or so nearest neighbours lie, as a root mean square, over 0.25 Å from their places on either side, where one of the wrong element counts as missing.", "repeat's_area_A2": 104.9, "excess_volume_A3_per_A2": 0.18, "disturbed_atoms_per_nm2": 40.1, "thickness_of_their_layer_A": 6.6, "change_in_pairs_within_2.99_A_per_nm2": {"Si–Si": -2.9, "Si–Ti": -13.4, "Ti–Ti": 3.8}, "shortest_distances_A": {"Si–Si": {"here": 2.29, "in_the_bulk": 2.52}, "Si–Ti": {"here": 2.4, "in_the_bulk": 2.55}, "Ti–Ti": {"here": 2.85, "in_the_bulk": 3.19}}, "roomiest_hole's_distance_to_its_atoms_A": {"here": 2.14, "in_the_bulk": 1.74}}, "structure": {"repeat_in_the_plane_A": [[8.228, 0.0, 0.0], [0.0, 12.7446, 0.0]], "lower_crystal": {"fills_the_heights_below_A": -0.401, "vectors_A": [[8.228, 0.0, 0.0], [0.0, 12.7446, 0.0], [-4.114, 2.2611, 0.8016]], "atoms_A": [["Ti", -3.082, 8.736, -4.81], ["Ti", -1.032, 9.147, -2.405], ["Si", 2.37, 9.558, 0.0], ["Si", -0.306, 9.558, 0.0], ["Si", 1.744, 9.147, -2.405], ["Si", -3.808, 9.147, -2.405]]}, "atoms_between_A": [["Si", 7.919, 9.561, -0.049], ["Ti", 5.143, 9.568, -0.042], ["Si", 2.371, 9.574, -0.038], ["Si", 5.857, 3.17, 0.038], ["Ti", 3.085, 3.177, 0.042], ["Si", 0.309, 3.184, 0.049], ["Si", 3.782, 11.825, 0.783], ["Si", 6.468, 11.832, 0.786], ["Ti", 1.01, 11.83, 0.794], ["Si", 4.395, 5.448, 0.815], ["Si", 1.728, 5.429, 0.818], ["Ti", 7.172, 5.445, 0.821], ["Si", 0.282, 7.711, 1.56], ["Ti", 3.056, 7.706, 1.561], ["Si", 5.837, 7.718, 1.574], ["Si", 2.353, 1.336, 1.628], ["Si", 7.904, 1.337, 1.633], ["Ti", 5.123, 1.34, 1.638], ["Si", 1.734, 9.981, 2.344], ["Si", 4.424, 9.984, 2.348], ["Ti", 7.198, 9.986, 2.35], ["Si", 6.476, 3.589, 2.448], ["Si", 3.813, 3.596, 2.457], ["Ti", 1.021, 3.587, 2.473], ["Ti", 5.165, 5.849, 3.194], ["Si", 5.88, 12.24, 3.197], ["Ti", 3.114, 12.252, 3.204], ["Si", 2.371, 5.839, 3.205], ["Si", 7.946, 5.861, 3.207], ["Si", 0.329, 12.25, 3.244], ["Si", 3.832, 8.118, 3.908], ["Ti", 1.049, 8.127, 3.933], ["Si", 6.501, 8.136, 3.95], ["Ti", 7.208, 1.762, 4.057], ["Si", 1.737, 1.716, 4.072], ["Si", 4.424, 1.753, 4.089], ["Si", 2.384, 10.385, 4.72], ["Si", 7.92, 10.37, 4.73], ["Ti", 5.122, 10.385, 4.74], ["Ti", 3.065, 4.009, 4.876], ["Si", 5.836, 3.998, 4.881], ["Si", 0.324, 4.027, 4.943], ["Si", 4.407, 6.269, 5.558], ["Ti", 7.182, 6.321, 5.585], ["Si", 1.73, 6.276, 5.623], ["Si", 6.474, 12.64, 5.629], ["Si", 3.823, 12.573, 5.684], ["Ti", 0.994, 12.614, 5.777], ["Ti", 3.157, 8.517, 6.241], ["Si", 0.304, 8.556, 6.305], ["Si", 5.879, 8.57, 6.363], ["Si", 2.549, 2.02, 6.398], ["Si", 7.715, 2.256, 6.47], ["Ti", 5.134, 2.121, 6.604], ["Si", 1.747, 10.505, 7.097], ["Ti", 7.223, 10.712, 7.13], ["Si", 4.441, 10.664, 7.18], ["Si", 6.431, 4.571, 7.218], ["Si", 3.624, 4.617, 7.307], ["Ti", 0.94, 4.565, 7.506], ["Si", 7.874, 6.791, 7.916], ["Si", 5.768, 12.574, 7.952], ["Ti", 5.105, 6.786, 7.965], ["Si", 2.499, 6.759, 7.996], ["Si", 1.048, 1.752, 8.22], ["Ti", 3.056, 12.661, 8.269], ["Si", 0.527, 12.161, 8.499], ["Si", 5.785, 9.393, 8.785], ["Ti", 7.161, 2.974, 8.954], ["Ti", 3.072, 9.369, 8.961], ["Si", 4.675, 3.384, 8.985], ["Si", 0.418, 9.501, 9.007], ["Si", 2.809, 1.934, 9.836], ["Si", 6.616, 7.228, 9.892], ["Ti", 5.164, 1.042, 9.939], ["Ti", 1.02, 7.187, 9.948], ["Si", 3.66, 7.212, 10.124], ["Si", 7.724, 0.937, 10.13], ["Ti", 7.154, 11.274, 10.347], ["Ti", 3.013, 4.829, 10.387], ["Si", 0.242, 4.832, 10.401], ["Si", 1.806, 11.248, 10.411], ["Si", 4.389, 11.366, 10.414], ["Si", 5.807, 4.983, 10.434], ["Ti", 5.17, 9.009, 11.282], ["Si", 7.979, 9.041, 11.381], ["Si", 2.349, 9.027, 11.397], ["Ti", 1.036, 2.649, 11.426], ["Si", 6.502, 2.742, 11.453], ["Si", 3.985, 2.72, 11.643], ["Ti", 3.095, 0.355, 12.078], ["Ti", 7.277, 6.688, 12.184], ["Si", 5.877, 0.355, 12.213], ["Si", 1.793, 6.698, 12.23], ["Si", 0.432, 0.349, 12.235], ["Si", 4.546, 6.743, 12.286], ["Si", 6.54, 10.8, 12.895], ["Si", 3.884, 10.803, 12.894], ["Ti", 1.107, 10.792, 12.931], ["Si", 2.405, 4.429, 12.945], ["Si", 7.998, 4.407, 12.968], ["Ti", 5.22, 4.44, 12.985], ["Si", 5.91, 8.513, 13.737], ["Ti", 3.123, 8.497, 13.762], ["Si", 1.816, 2.124, 13.78], ["Si", 0.341, 8.501, 13.789], ["Ti", 7.266, 2.102, 13.795], ["Si", 4.505, 2.114, 13.88], ["Si", 2.451, 12.558, 14.533], ["Ti", 5.219, 12.535, 14.563], ["Si", 7.969, 12.538, 14.571], ["Si", 6.54, 6.199, 14.576], ["Ti", 1.081, 6.187, 14.582], ["Si", 3.833, 6.201, 14.587], ["Ti", 7.225, 10.259, 15.333], ["Si", 4.447, 10.256, 15.346], ["Si", 1.791, 10.27, 15.349], ["Ti", 3.137, 3.893, 15.351], ["Si", 0.357, 3.886, 15.364], ["Si", 5.934, 3.892, 15.371], ["Ti", 1.084, 1.578, 16.153], ["Ti", 5.213, 7.968, 16.155], ["Si", 2.427, 7.985, 16.157], ["Si", 6.532, 1.584, 16.162], ["Si", 7.985, 7.983, 16.163], ["Si", 3.84, 1.587, 16.184]], "upper_crystal": {"fills_the_heights_above_A": 16.554, "vectors_A": [[4.114, 6.3723, 0.0], [-4.114, 6.3723, 0.0], [0.0, -4.5974, 1.5926]], "atoms_A": [["Ti", -0.979, 4.618, 21.73], ["Ti", 1.09, 5.141, 19.341], ["Si", 4.473, 5.665, 16.952], ["Si", 1.798, 5.665, 16.952], ["Si", 3.866, 5.141, 19.341], ["Si", -1.687, 5.141, 19.341]]}}, "run_times": ["r²SCAN relaxation of the bulk, in our DFT code (6 atoms): 46 s on 16 vCPUs (AMD EPYC).", "r²SCAN relaxation of the two strained crystals, in our DFT code (6 atoms): 27 s on one H100.", "search for the boundary's low forms, on the learned potentials PET-MAD-XS and PET-MAD, 5 runs: 5,642 to 5,718 s each on 32 vCPUs (AMD EPYC, Intel Xeon).", "anneals by molecular dynamics, and relaxations with a learned potential, and not DFT, 3 runs (228 to 246 atoms): 345 to 393 s each on one shared H100.", "r²SCAN relaxation of a form of the boundary, in our DFT code, 16 runs (222 to 252 atoms): 111 to 477 s each on 16 vCPUs (AMD EPYC, AMD EPYC 9755, Intel Xeon, Intel Xeon 6975P-C, Intel Xeon Platinum 8488C).", "r²SCAN single points of the grains' perfect crystals, in our DFT code, 2 runs (6 atoms): 10 to 87 s each on 16 vCPUs (Intel Xeon 6975P-C).", "r²SCAN single point of the bicrystal, in our DFT code, 2 runs (246 atoms): 512 to 830 s each on 32 vCPUs (AMD EPYC, Intel Xeon).", "PBEsol relaxation of the bulk, in our DFT code (6 atoms): 30 s on 16 vCPUs (AMD EPYC).", "PBEsol single point of the bicrystal, in our DFT code (246 atoms): 725 s on 32 vCPUs (Intel Xeon).", "PBEsol single points of the grains' perfect crystals, in our DFT code (6 atoms): 56 s on 16 vCPUs (Intel Xeon).", "RPBE relaxation of the bulk, in our DFT code (6 atoms): 29 s on 16 vCPUs (AMD EPYC).", "RPBE single point of the bicrystal, in our DFT code (246 atoms): 682 s on 32 vCPUs (AMD EPYC 9755).", "RPBE single points of the grains' perfect crystals, in our DFT code (6 atoms): 78 s on 16 vCPUs (Intel Xeon).", "r²SCAN transmission in our DFT code, 2 runs (354 atoms): 115 to 117 s each on one H100.", "PBEsol transmission in our DFT code (354 atoms): 109 s on one H100.", "LAK transmission in our DFT code (354 atoms): 225 s on one H100."]}